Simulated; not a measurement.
{"formula": "Fr2PuO3", "space_group": "Cmc2_1", "property": "electric field gradients and quadrupole couplings", "method": {"name": "r²SCAN+U (U = 1 eV on Pu)", "program": "dft", "known_error": "In our tests on 74 crystals, none a known magnet or with a U, 83 quadrupole couplings lay typically 10% from the measured ones, but small ones can be far off, and in four salts with nearly degenerate d orbitals Fe's Mössbauer splittings were mostly 1.6 to 3 times too large."}, "notes": ["The gradients are for atoms at rest. Vzz is the tensor's principal value of largest size. A coupling is the size of eQVzz/h, for the isotope's tabulated quadrupole moment Q (Stone, IAEA, INDC(NDS)-0833, 2021). A site's number counts its element's sites in the structure's order.", "Spin–orbit coupling is left out, which can move the gradients at and beside Pu. In our tests it moved some heavy elements' by next to nothing, and Bi's in Bi₂Se₃ by over half.", "We haven't compared a gradient at Fr with measurement, so the known error doesn't cover it.", "The remaining notes are on the crystal's structure and ground state.", "Nearly all the compounds of Fr from which the hull is built are copies of like elements' compounds, so a missing competing phase is likelier than usual.", "r²SCAN+U can choose the wrong magnetic order, or give one to a crystal that really has none."], "caution": "Some of these results are doubtful; see the notes after them.", "structure": {"cell": {"a": 11.815, "b": 7.781, "c": 6.536}, "sites": [["Fr", "8b", 0.1648, 0.141, 0], ["Pu", "4a", 0, 0.4182, 0.4704], ["O", "4a", 0, 0.1585, 0.4293], ["O", "8b", 0.1172, 0.4886, 0.7283]], "relaxed_in": "r²SCAN+U (U = 1 eV on Pu)", "starting_structure": "a guess, made by putting other elements into another crystal's structure, with its cell estimated from like compounds, by learned potentials and a fit to DFT's volumes"}, "values": {"sites": {"Fr": {"Vzz_1e21_V_per_m2": 9.27, "asymmetry": 0.85}, "Pu": {"Vzz_1e21_V_per_m2": null}, "O1": {"Vzz_1e21_V_per_m2": -3.27, "asymmetry": 0.23, "Vzz_axis": "towards a neighbouring Pu", "isotope": "17O", "quadrupole_coupling_size_MHz": 2.02, "highest_NQR_line_MHz": 0.6}, "O2": {"Vzz_1e21_V_per_m2": 1.99, "asymmetry": 0.79, "isotope": "17O", "quadrupole_coupling_size_MHz": 1.23, "highest_NQR_line_MHz": 0.338}}}, "ground_state": {"method": "r²SCAN+U", "program": "dft", "energy_above_hull_meV_per_atom": 0, "magnetic_order": "antiferromagnetic"}, "notes_on_the_results": {"notes": ["In 10²¹ V/m², Vzz comes out as −63.8 (asymmetry 0.54) at Pu. That isn't given as a value, since the f shell may be partly filled, and this calculation can't be relied on for which of its orbitals are filled.", "By Löwdin's projections, O1's p orbital along the axis of Vzz holds 1.70 electrons, and the two across it 1.65 each on average; O2's p orbital along the axis of Vzz holds 1.64 electrons, and the two across it 1.67 each on average. These counts move charge from anions to cations, so they compare only between sites with like neighbours, and to about 0.03 electron. In our tests an imbalance of under 0.2 electron followed the gradient poorly.", "The gradients are those of the magnetic state, whose order, uneven filling of the orbitals or slight distortion can give a site a gradient or an asymmetry that the structure's symmetry forbids. Where it makes a site's atoms differ, the largest is given. Vzz runs from −8.23 to +9.27 at Fr. An NQR line leaves out the hyperfine field of that order, which would split it.", "Where the asymmetry is near 1, Vzz's sign and axis say little.", "The remaining notes are on the crystal's structure and ground state.", "The ground state's moments on plutonium are the spins alone, without the orbital moments that spin–orbit coupling brings. The real moments on plutonium, and their order, may be quite different, or they may vanish.", "An order of the f orbitals strains the crystal by up to 0.4% and shifts atoms by up to 0.04 Å, which is averaged out in the structure that is given.", "The electrons with a U may settle in several states, and this is the lowest that a search found in this cell."]}, "run_times": {"this_property": ["r²SCAN+U single point with electric field gradients (24 atoms, 72 k-points, spin-polarised): 3.6 min on 16 vCPUs (Intel Xeon).", "r²SCAN+U single point (24 atoms, 72 k-points, spin-polarised): 2.4 min on 16 vCPUs (Intel Xeon).", "Together these used 95 vCPU-minutes."]}}